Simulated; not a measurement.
{"about": "The threshold displacement energy is the least kinetic energy that one atom of a crystal has to be given for a defect to be left behind. It decides which ions and electrons damage the crystal in plasma etching, ion implantation and electron microscopy, and it depends strongly on the direction of the kick.", "case": "N, bonded to 4 Ga, in GaN (wurtzite structure), kicked in one direction (about 3° off the line of one of its bonds, towards that neighbour, 3° from pointing at a bonded neighbour)", "series": ["Displacing N, bonded to 4 Ga, in GaN (wurtzite structure), as the kick's direction (indexed in hexagonal axes) changes", "Displacing an atom X, bonded to 4 A, in crystals AX of the wurtzite structure, with the kick's direction fixed (about 3° off the line of one of its bonds, towards that neighbour, 3° from pointing at a bonded neighbour), as the crystal changes"], "method": "Born–Oppenheimer molecular dynamics in r²SCAN, in VASP (plane waves to 400 eV, the PAW files Ga_d_GW, N_GW_new, the Γ point alone, no spin, and Gaussian smearing of 0.1 eV), in a cell of 192 atoms at the lattice constants of r²SCAN. One atom of the relaxed crystal is given the kick, and our own velocity Verlet integrator moves the atoms on VASP's forces. Friction on the half of the atoms that lie farthest from the kick stands in for the rest of the crystal. A trajectory ends once every atom is back on a site of its own element, though not necessarily its first one, or once the damage has stopped changing. What is left is then relaxed, and counts as damage if an atom is still out of place and the cell lies over 0.5 eV above the perfect one. The kick is raised in strides of 20%, or more while no atom gets far, and the first stride that leaves damage is halved. Where an atom first went over 1.8 bonds and came back, at under two thirds of the threshold, the kicks 9.5% on either side are tried too.", "limits": "The nuclei are classical and start at rest, with no thermal or zero-point motion, which would blur the threshold. The electrons stay in their lowest state without spin, so excited states and doping play no part. The cell as a whole is neutral, though a vacancy and an interstitial in it can take opposite charges. Damage counts as lasting if it's still there at the end, however small the barrier to its healing, so much of it may not survive at room temperature. A stronger kick doesn't always leave more damage, and a narrow window of damage can be missed between the kicks that were tried, or below them.", "tests_of_the_method": "The cell's size, the friction and the rules for ending a trajectory were tested without DFT, on 180 thresholds in eight classical models of Si, diamond, SiC, GaN, CdTe, quartz and MgO, against longer runs in cells of about 4,000 atoms with no friction, and with the damage relaxed in both. Of the thresholds for any damage, 60% were the same and 86% within 20%, but 8% differed by over a factor of 1.5, and those for a vacancy and an interstitial did about as well. In the same models a search in steps of 9.5% found a lower window of damage in a tenth of the cases, a median 30% lower. The PAW files' errors at short range are from two free atoms' energy in r²SCAN, in VASP at 400 eV, less that with all electrons, in PySCF. Of 24 relaxed vacancy–interstitial pairs that were drawn at random (in Al2O3, AlN, GaAs, Ge, MgO, Si3N4, SiC, SiGe, SiO2), and run for 0.5 ps at about 250 K, 24 lasted. ", "lab_check": "In tetrahedral semiconductors this method passed its check against measurements. It sets r²SCAN's least threshold for a vacancy and an interstitial, over 10 to 16 directions, against one study's least threshold for each atom, as measured by irradiation with electrons: Si in Si, 10.4 against 12.9 eV (−19%, Loferski and Rappaport, Phys. Rev. 111, 432 (1958)); Ge in Ge, 9.52 against 14.5 eV (−34%, Loferski and Rappaport, Phys. Rev. 111, 432 (1958)); C in diamond, 31.1 against 35 eV (−11%, Phys. Rev. B 14, 3690 (1976)); C in SiC (3C), 18 against 21 eV (−14%, Limoge, C. R. Physique 9, 370 (2008)); As in GaAs, 10.4 against 10 eV (+4%, Barry et al., IEEE Trans. Nucl. Sci. 37, 1726 (1990)); P in InP, 10.4 against 8 eV (+30%, Massarani and Bourgoin, Phys. Rev. B 34, 2470 (1986)); Ga in GaN, 23.7 against 19 eV (+25%, IEEE Trans. Nucl. Sci. (2002)). The median error is 19%, against a pass mark of 25%. Of the 13 pairs whose measured values differ by a factor of 1.5 or more, 11 are in the right order, against a mark of 80%, and the error in their log ratios is 32% of those ratios' size, against a mark of 50%. Our rule for an empty site was changed after InP's first results had been seen. That is 7 of the 14 atoms that were planned, and the rest were left out for their cost and their little use in chips. Indium in InP wasn't among them, as its two measurements disagree (3 to 4 eV, and 6.7), but our 10.4 eV is at least 55% over both, and with 6.7 the pairs' order would just miss its mark. Our damage may be among any element and has to last only a picosecond or less, whereas a measurement is put down to one element, and sees only defects that last far longer.", "crystal_in_r²SCAN": {"name": "GaN (wurtzite structure)", "axes_in_which_directions_are_indexed_Å": {"a": [3.188, 0.0, 0.0], "b": [-1.594, 2.761, 0.0], "c": [0.0, 0.0, 5.192]}, "volume_per_atom_Å³": 11.42, "masses_Da": {"Ga": 69.72, "N": 14.01}, "shortest_distance_between_the_supercell's_images_Å": 14.1, "the_struck_atom's_bonds_Å": {"Ga": [1.95, 1.95, 1.95, 1.96]}, "the_struck_atom's_Bader_charge": -1.6, "mean_Bader_charges": {"Ga": 1.6, "N": -1.6}}, "direction": {"name": "about 3° off the line of one of its bonds, towards that neighbour, 3° from pointing at a bonded neighbour", "unit_vector": [-0.792, -0.517, 0.325], "atoms_near_its_line": [{"element": "Ga", "ahead_Å": 1.95, "aside_Å": 0.1}, {"element": "N", "ahead_Å": 2.52, "aside_Å": 1.95}, {"element": "N", "ahead_Å": 2.58, "aside_Å": 1.86}, {"element": "N", "ahead_Å": 2.69, "aside_Å": 1.71}, {"element": "Ga", "ahead_Å": 4.63, "aside_Å": 1.62}]}, "threshold_displacement_energy_in_r²SCAN": {"for_any_lasting_damage": {"eV": 28.4, "between_eV": [27.1, 29.7]}, "for_a_vacancy_and_an_interstitial": {"eV": 28.4, "between_eV": [27.1, 29.7]}, "about": "Each is the middle of the two kicks that it lies between. The second needs an empty site: one that is left over when as many sites as possible are each given an atom of their own, within 0.8 of their shortest bond, or 0.65 for an atom of another element that has a nearer site. The second is usually sought up to three times the first, or 153 eV. The first also counts switched bonds and swapped atoms, if they cost over 0.5 eV. Either counts damage among any of the crystal's elements, and not only the struck one."}, "kicks_tried_in_r²SCAN": [{"kick_eV": 11.9, "outcome": "no damage: the crystal healed", "farthest_move_of_the_struck_atom_Å": 1.6, "most_kinetic_energy_of_another_atom_eV": 4.3, "fs": 141, "steps": 77, "drift_in_energy_as_percent_of_the_kick": 1.3}, {"kick_eV": 14.3, "outcome": "no damage: the crystal healed", "farthest_move_of_the_struck_atom_Å": 1.73, "most_kinetic_energy_of_another_atom_eV": 5.4, "fs": 153, "steps": 87, "drift_in_energy_as_percent_of_the_kick": 1.5}, {"kick_eV": 17.2, "outcome": "no damage: the crystal healed", "farthest_move_of_the_struck_atom_Å": 1.89, "most_kinetic_energy_of_another_atom_eV": 6.7, "fs": 166, "steps": 99, "drift_in_energy_as_percent_of_the_kick": 0.9}, {"kick_eV": 20.6, "outcome": "no damage: the crystal healed", "farthest_move_of_the_struck_atom_Å": 2.07, "most_kinetic_energy_of_another_atom_eV": 8.3, "fs": 248, "steps": 150, "drift_in_energy_as_percent_of_the_kick": 1.2}, {"kick_eV": 24.8, "outcome": "no damage: the crystal healed", "farthest_move_of_the_struck_atom_Å": 2.34, "most_kinetic_energy_of_another_atom_eV": 10.3, "fs": 261, "steps": 163, "drift_in_energy_as_percent_of_the_kick": 1.5}, {"kick_eV": 27.1, "outcome": "no damage: the crystal healed", "farthest_move_of_the_struck_atom_Å": 2.55, "most_kinetic_energy_of_another_atom_eV": 11.4, "fs": 207, "steps": 125, "drift_in_energy_as_percent_of_the_kick": -0.6}, {"kick_eV": 29.7, "outcome": "damage (empty sites: 1 N; atoms between sites or sharing one: 2 N)", "farthest_move_of_the_struck_atom_Å": 4.59, "most_kinetic_energy_of_another_atom_eV": 12.7, "stored_energy_eV": 8.17, "fs": 512, "steps": 191, "drift_in_energy_as_percent_of_the_kick": 0.5}], "course_of_the_weakest_damaging_kick_in_r²SCAN": {"kick_eV": 29.7, "columns": ["fs", "the struck atom's distance from its site, Å", "its kinetic energy, eV", "the cell's potential energy, eV"], "rows": [[2.78, 0.55, 23.32, 6.26], [3.92, 0.73, 14.03, 15.23], [5.14, 0.86, 2.95, 24.74], [8.18, 0.74, 9.74, 8.23], [11.39, 0.35, 15.64, 1.19], [17.54, 0.64, 13.47, 4.79], [25.94, 1.63, 8.7, 10.37], [39.0, 2.57, 1.78, 20.0], [58.17, 3.32, 1.83, 20.29], [88.88, 4.27, 0.13, 23.6], [132.32, 4.23, 0.25, 20.18], [195.67, 4.48, 0.29, 14.44], [294.33, 4.31, 0.26, 17.05], [438.19, 4.5, 0.04, 14.49]], "highest_potential_energy": {"eV": 25.36, "as_percent_of_the_kick": 85, "fs": 5.8, "the_struck_atom's_distance_from_its_site_Å": 0.88}, "most_kinetic_energy_of_another_atom": {"element": "Ga", "eV": 12.67, "fs": 10.6}, "closest_approaches_Å": {"Ga–Ga": 2.14, "Ga–N": 1.12, "N–N": 1.35}, "error_of_the_PAW_files_for_two_free_atoms_that_close_as_percent_of_the_kick": {"Ga–Ga": 0.2, "Ga–N": 1.9, "N–N": 0.1}}, "what_it_leaves_in_r²SCAN": {"kick_eV": 29.7, "the_struck_atom_ends": "sharing a site of N with an atom of N, 4.4 Å from its start", "empty_sites": [{"element": "N", "from_the_struck_atom's_site_Å": 0.0}], "atoms_out_of_place": 2, "those_atoms": [{"atom": "the struck N (number 2)", "moved_Å": 4.36, "nearest_site": "N", "from_that_site_Å": 0.85, "from_the_nearest_empty_site_or_its_periodic_image_Å": 4.36, "shares_that_site_with_number": 19, "neighbours_Å": [["N", 1.45], ["Ga", 1.84], ["Ga", 1.85], ["Ga", 2.27]]}, {"atom": "another N (number 19)", "moved_Å": 0.64, "nearest_site": "N", "from_that_site_Å": 0.64, "from_the_nearest_empty_site_or_its_periodic_image_Å": 4.47, "shares_that_site_with_number": 2, "neighbours_Å": [["N", 1.45], ["Ga", 1.82], ["Ga", 1.82]]}], "atoms_that_took_a_like_atom's_site": 0, "stored_energy_eV": 8.17, "stored_as_percent_of_the_kick": 28}, "energies_by_method": {"about": "Single points in VASP, without spin, on the r²SCAN structures from the kick of 29.7 eV, each less the perfect cell's energy in the same method. They show how far the methods agree on the energies behind the threshold, and aren't thresholds themselves.", "potential_energy_of_its_highest_frame": {"r²SCAN": {"eV": 25.36}, "PBEsol": {"eV": 24.64, "percent_over_r²SCAN": -2.8}, "RPBE": {"eV": 25.0, "percent_over_r²SCAN": -1.4}, "HSE06": {"eV": 25.46, "percent_over_r²SCAN": 0.4}, "with_other_settings": {"r²SCAN on four k-points": {"eV": 25.35, "percent_over_r²SCAN": 0.0}, "r²SCAN at 900 eV, with the PAW files Ga_d_GW, N_h_GW": {"eV": 25.81, "percent_over_r²SCAN": 1.8}}, "the_methods_agree_on_its_sign": true}, "energy_stored_in_the_relaxed_damage": {"r²SCAN": {"eV": 8.17}, "PBEsol": {"eV": 7.39, "percent_over_r²SCAN": -9.6}, "RPBE": {"eV": 7.72, "percent_over_r²SCAN": -5.6}, "HSE06": {"eV": 8.01, "percent_over_r²SCAN": -2.0}, "with_other_settings": {"r²SCAN on four k-points": {"eV": 8.31, "percent_over_r²SCAN": 1.6}, "r²SCAN at 900 eV, with the PAW files Ga_d_GW, N_h_GW": {"eV": 8.12, "percent_over_r²SCAN": -0.7}}, "the_methods_agree_on_its_sign": true}, "spin": "In r²SCAN, a start from parallel moments on the atoms around the damage finds no lower state with spin."}, "projectiles_from_r²SCAN's_threshold_for_any_damage": {"about": "The least energy with which each could hand a free atom of this element 28.4 eV, in one head-on collision. These aren't a real ion's thresholds: it loses energy on its way in and pushes on several atoms at once, but in a compound can hand on more by way of another element's atom.", "ions_eV": {"H": 113.0, "He": 41.1, "B": 28.9, "F": 29.1, "Ar": 36.9, "As": 53.5, "Xe": 81.5}, "electron_keV": 157.0}, "structures": {"about": "Lengths are in Å, positions are Cartesian, and atoms are counted from 0.", "primitive_cell": {"symbols": ["Ga", "Ga", "N", "N"], "cell": [[3.1878, 0.0, 0.0], [-1.5939, 2.7608, 0.0], [0.0, 0.0, 5.1916]], "positions": [[0.0, 1.8405, 0.0001], [1.5939, 0.9203, 2.5959], [0.0, 1.8405, 1.956], [1.5939, 0.9203, 4.5518]]}, "struck_atom_of_the_primitive_cell": 2, "supercell_in_primitive_vectors": [[3, 3, -2], [-3, -3, -2], [1, 5, 0]], "struck_atom_of_the_supercell": {"number": 2, "starts_at": [-3.188, -3.681, -8.427]}, "supercell_after_the_kick_of_29.7_eV": {"symbols": ["Ga", "Ga", "N", "N", "Ga", "Ga", "N", "N", "Ga", "Ga", "N", "N", "Ga", "Ga", "N", "N", "Ga", "Ga", "N", "N", "Ga", "Ga", "N", "N", "Ga", "Ga", "N", "N", "Ga", "Ga", "N", "N", "Ga", "Ga", "N", "N", "Ga", "Ga", "N", "N", "Ga", "Ga", "N", "N", "Ga", "Ga", "N", "N", "Ga", "Ga", "N", "N", "Ga", "Ga", "N", "N", "Ga", "Ga", "N", "N", "Ga", "Ga", "N", "N", "Ga", "Ga", "N", "N", "Ga", "Ga", "N", "N", "Ga", "Ga", "N", "N", "Ga", "Ga", "N", "N", "Ga", "Ga", "N", "N", "Ga", "Ga", "N", "N", "Ga", "Ga", "N", "N", "Ga", "Ga", "N", "N", "Ga", "Ga", "N", "N", "Ga", "Ga", "N", "N", "Ga", "Ga", "N", "N", "Ga", "Ga", "N", "N", "Ga", "Ga", "N", "N", "Ga", "Ga", "N", "N", "Ga", "Ga", "N", "N", "Ga", "Ga", "N", "N", "Ga", "Ga", "N", "N", "Ga", "Ga", "N", "N", "Ga", "Ga", "N", "N", "Ga", "Ga", "N", "N", "Ga", "Ga", "N", "N", "Ga", "Ga", "N", "N", "Ga", "Ga", "N", "N", "Ga", "Ga", "N", "N", "Ga", "Ga", "N", "N", "Ga", "Ga", "N", "N", "Ga", "Ga", "N", "N", "Ga", "Ga", "N", "N", "Ga", "Ga", "N", "N", "Ga", "Ga", "N", "N", "Ga", "Ga", "N", "N", "Ga", "Ga", "N", "N"], "cell": [[4.7818, 8.2823, -10.3832], [-4.7818, -8.2823, -10.3832], [-4.7818, 13.8038, 0.0]], "positions": [[-3.14, -3.68, -10.46], [-1.61, -4.6, -7.8], [0.02, -1.39, -10.3], [-1.61, -4.59, -5.85], [-4.79, -0.92, -10.38], [-3.24, -1.82, -7.72], [-4.81, -0.94, -8.42], [-3.2, -1.86, -5.79], [-6.38, 1.83, -10.39], [-4.78, 0.93, -7.78], [-6.38, 1.83, -8.43], [-4.78, 0.92, -5.82], [-7.98, 4.57, -10.38], [-6.38, 3.67, -7.78], [-7.97, 4.6, -8.43], [-6.37, 3.67, -5.83], [-1.59, -0.92, -15.58], [0.01, -1.91, -13.11], [-1.59, -0.9, -13.64], [-0.06, -2.38, -11.35], [-1.71, -0.75, -10.26], [0.01, -1.8, -8.07], [-1.73, -0.86, -8.3], [0.0, -1.84, -5.93], [-1.56, -0.93, -5.22], [0.0, -1.85, -2.61], [-1.59, -0.92, -3.25], [-0.01, -1.85, -0.65], [-3.19, 1.83, -15.57], [-1.6, 0.93, -12.98], [-3.2, 1.85, -13.62], [-1.64, 1.02, -11.03], [-3.22, 1.89, -10.37], [-1.62, 0.97, -7.73], [-3.21, 1.87, -8.41], [-1.6, 0.94, -5.78], [-3.19, 1.84, -5.16], [-1.6, 0.92, -2.59], [-3.2, 1.85, -3.21], [-1.59, 0.92, -0.63], [-4.8, 4.59, -10.38], [-3.21, 3.7, -7.77], [-4.8, 4.61, -8.43], [-3.19, 3.68, -5.82], [-4.79, 4.6, -5.18], [-3.2, 3.69, -2.59], [-4.8, 4.6, -3.22], [-3.17, 3.68, -0.63], [-6.41, 7.27, -10.38], [-4.79, 6.44, -7.78], [-6.4, 7.36, -8.42], [-4.79, 6.44, -5.83], [0.01, 1.84, -15.58], [1.59, 0.93, -12.98], [0.0, 1.85, -13.63], [1.65, 1.02, -11.04], [0.01, 1.84, -10.38], [1.61, 0.98, -7.72], [-0.01, 1.84, -8.41], [1.59, 0.94, -5.78], [0.0, 1.85, -5.15], [1.59, 0.9, -2.61], [0.0, 1.85, -3.2], [1.56, 0.87, -0.65], [0.01, 1.84, -0.01], [1.58, 0.91, 2.6], [0.01, 1.86, 1.95], [1.59, 0.92, 4.55], [-1.59, 4.6, -15.58], [-0.01, 3.68, -12.97], [-1.59, 4.59, -13.63], [0.01, 3.68, -11.02], [-1.58, 4.58, -10.38], [-0.01, 3.68, -7.78], [-1.6, 4.6, -8.42], [0.0, 3.69, -5.82], [-1.59, 4.6, -5.19], [0.0, 3.69, -2.6], [-1.6, 4.6, -3.23], [0.02, 3.7, -0.62], [-3.19, 7.35, -15.58], [-1.59, 6.43, -12.98], [-3.18, 7.34, -13.62], [-1.56, 6.4, -11.03], [-3.15, 7.28, -10.38], [-1.59, 6.44, -7.78], [-3.19, 7.34, -8.42], [-1.59, 6.44, -5.82], [-3.19, 7.36, -5.19], [-1.59, 6.45, -2.6], [-3.19, 7.36, -3.24], [-1.59, 6.44, -0.64], [-4.78, 10.09, -15.63], [-3.19, 9.19, -12.98], [-4.78, 10.03, -13.71], [-3.12, 9.07, -11.03], [-4.78, 9.86, -10.42], [-3.2, 9.19, -7.79], [-4.81, 10.07, -8.47], [-3.19, 9.2, -5.84], [-4.77, 10.16, -5.24], [-3.2, 9.2, -2.61], [-4.78, 10.12, -3.27], [-3.19, 9.2, -0.65], [1.6, 4.59, -15.55], [3.2, 3.69, -12.99], [1.59, 4.6, -13.61], [3.21, 3.72, -11.03], [1.6, 4.61, -10.39], [3.18, 3.7, -7.8], [1.58, 4.61, -8.43], [3.17, 3.67, -5.85], [1.6, 4.6, -5.19], [3.2, 3.67, -2.61], [1.6, 4.61, -3.22], [3.12, 3.54, -0.64], [-0.01, 7.37, -15.55], [1.6, 6.45, -12.98], [0.0, 7.37, -13.61], [1.6, 6.45, -11.02], [0.0, 7.36, -10.38], [1.59, 6.44, -7.79], [0.0, 7.36, -8.43], [1.6, 6.44, -5.84], [0.01, 7.36, -5.18], [1.64, 6.45, -2.59], [0.02, 7.35, -3.22], [1.61, 6.46, -0.6], [-1.6, 10.12, -15.56], [-0.01, 9.22, -12.96], [-1.6, 10.13, -13.61], [-0.01, 9.21, -11.01], [-1.62, 10.13, -10.38], [-0.01, 9.2, -7.79], [-1.61, 10.13, -8.42], [0.0, 9.19, -5.83], [-1.59, 10.11, -5.18], [0.0, 9.2, -2.59], [-1.59, 10.11, -3.23], [0.0, 9.2, -0.63], [-3.18, 12.88, -15.58], [-1.62, 11.98, -12.95], [-3.19, 12.91, -13.64], [-1.6, 11.98, -11.0], [-3.04, 13.06, -10.25], [-1.55, 11.97, -7.73], [-3.06, 12.97, -8.3], [-1.57, 11.95, -5.79], [-3.2, 12.87, -5.24], [-1.6, 11.96, -2.61], [-3.19, 12.87, -3.26], [-1.6, 11.95, -0.65], [3.19, 7.36, -10.38], [4.78, 6.44, -7.78], [3.19, 7.37, -8.43], [4.78, 6.43, -5.83], [1.59, 10.12, -10.38], [3.18, 9.21, -7.79], [1.59, 10.12, -8.42], [3.19, 9.21, -5.84], [0.02, 12.88, -10.38], [1.61, 11.96, -7.78], [0.04, 12.88, -8.42], [1.61, 11.96, -5.83], [0.01, 12.88, -5.18], [1.59, 11.97, -2.6], [0.0, 12.88, -3.23], [1.58, 11.99, -0.64], [-1.59, 15.65, -15.58], [-0.01, 14.73, -12.98], [-1.59, 15.66, -13.63], [0.01, 14.73, -11.02], [-1.56, 15.7, -10.38], [-0.01, 14.73, -7.79], [-1.58, 15.67, -8.43], [0.0, 14.72, -5.83], [-1.59, 15.65, -5.18], [0.0, 14.72, -2.59], [-1.6, 15.63, -3.23], [0.0, 14.7, -0.63], [3.19, 12.89, -10.39], [4.81, 11.98, -7.79], [3.22, 12.89, -8.43], [4.8, 11.97, -5.85], [1.6, 15.64, -10.39], [3.16, 14.73, -7.78], [1.59, 15.64, -8.44], [3.19, 14.72, -5.83], [0.01, 18.41, -10.38], [1.6, 17.48, -7.8], [0.0, 18.41, -8.43], [1.61, 17.47, -5.85]]}}, "run_times": ["r²SCAN relaxation of the crystal's own cell in VASP (4 atoms): 282 s on 16 vCPUs (AMD EPYC).", "r²SCAN relaxation in VASP (192 atoms): 1,568 s on 32 vCPUs (AMD EPYC).", "a leg of a r²SCAN trajectory in VASP, 18 runs (192 atoms): 867 to 7,358 s each on 32 vCPUs (AMD EPYC, Intel Xeon).", "r²SCAN relaxation after a trajectory, in VASP (192 atoms): 1,521 s on 32 vCPUs (AMD EPYC).", "single points in VASP (r²SCAN, PBEsol, RPBE), 3 runs (192 atoms): 428 to 589 s each on 32 vCPUs (AMD EPYC, Intel Xeon).", "single point in VASP (r²SCAN), 7 runs (192 atoms): 648 to 1,922 s each on 32 vCPUs (AMD EPYC, Intel Xeon).", "single points in VASP (r²SCAN, HSE06), 3 runs (192 atoms): 4,012 to 4,586 s each on 32 vCPUs (AMD EPYC).", "r²SCAN single point in VASP, with Bader's charges by critic2 (192 atoms): 369 s on 32 vCPUs (AMD EPYC)."]}